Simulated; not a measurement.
{"formula": "AuSn", "space_group": "P6_3/mmc", "property": "dilute substitutional solute", "of": {"solute": "La"}, "method": {"name": "r²SCAN supercell, relaxed in a fixed cell and corrected for its strain", "program": "dft", "known_error": "In pure non-magnetic metals, plain r²SCAN missed 22 measured heats of solution by 0.13 eV on average and up to 0.5, 32 changes of volume by 0.6 Å³ and up to 3.8, with transition metals' the worst, and 18 bindings with a vacancy by 0.07 eV and up to 0.2, and all three heats at saturation were 0.3 to 0.7 eV too high; no compound was checked."}, "notes": ["One atom of La took the place of one of Sn or Au in a supercell of 48 atoms that repeats every 10.4 Å, and the atoms were relaxed in the fixed cell. Each of two unlike sites was calculated.", "No site between the atoms was calculated. Each relaxation kept its starting symmetry, so a lower form with less would have been missed. Zero-point motion and the entropy of vibrations are left out.", "The values leave out spin–orbit coupling."], "structure": {"cell": {"a": 4.355, "c": 5.602}, "sites": [["Au", "2a", 0, 0, 0], ["Sn", "2c", "1/3", "2/3", 0.25]], "relaxed_in": "r²SCAN", "starting_structure": "a measured one from the Crystallography Open Database"}, "values": {"replaces": "Sn", "heat_of_solution_from_its_element_eV": -1.76, "chemical_potential_of_the_replaced_atom_for_that_heat_from_its_element_eV": -0.26, "heat_of_solution_at_saturation_eV": 1.19, "change_of_volume_Å3_per_solute_atom": 11.7}, "ground_state": {"method": "r²SCAN", "program": "dft", "energy_above_hull_meV_per_atom": 0, "magnetic_order": "none"}, "notes_on_the_results": {"notes": ["Its heat of solution on Sn is −1.76 eV, counted from double hcp La (space group P6_3/mmc), so dissolving it gives off heat. That is for the growth of the host that favours the solute most, with a chemical potential, counted from the element at 0 K, of −0.26 eV for Sn, in equilibrium with elemental Au. It would be −0.47 eV on Au, in the growth that favours each. At saturation the heat on Sn is 1.19 eV, with chemical potentials, counted from the elements at 0 K, of −2.82 eV for La and −0.13 eV for Sn, in equilibrium with solid LaAu₂Sn₂ from our own calculations and solid La₁₄Au₅₁ from the Materials Project. The higher that is, the less dissolves.", "Relaxing moves the nearest atoms: 6 Au by 0.14 Å outwards on average. By the cell's stress and the host's bulk modulus, each atom of La would swell the crystal by 11.7 Å³, or 51% of a mean atom's volume. For the fixed cell's strain, 0.02 eV has been taken off its energy there. No moment was put on the solute."]}, "run_times": {"this_property": ["Choice of a supercell: 3 s on 16 vCPUs (Intel Xeon).", "r²SCAN single point, 3 runs (4 atoms, 1,536 k-points): 12 to 15 s each on 4 vCPUs (AMD EPYC), summing to 41 s.", "r²SCAN single point, 2 runs (48 atoms, 128 k-points): 65 to 93 s each on 16 vCPUs (AMD EPYC).", "r²SCAN relaxation in a fixed cell, 4 runs (48 atoms, 3×3×3 k-mesh): from 20 s (5 steps) to 82 s (4 steps) on 16 vCPUs (AMD EPYC), summing to 3.1 min.", "Together these used 95 vCPU-minutes.", "Its runs, timed or not, include those on the perfect crystal, but not any shared ones behind its elements' energies and its competing phases."]}}